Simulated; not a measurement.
{"formula": "La2Ga3Si", "space_group": "Pmm2", "property": "optical response and colour of a metal", "method": {"name": "r²SCAN", "program": "dft", "known_error": "In our tests on 21 metals, its reflectance near 633 nm missed the measured one by 4 percentage points in the median, but by 19 to 28 in copper, TiN and AuAl₂, and in an earlier test by 38 in VN."}, "notes": ["The spectrum is that of independent particles, without local fields or spin–orbit coupling. The free electrons' damping isn't calculated, but taken as 0.1 eV. The transitions between bands are smeared by 0.1 eV, and their lifetimes, which would smooth peaks and dips, are left out.", "A reflectance is a flat surface's at normal incidence, and the colour is that of its mirror reflection in daylight. They and ε are means over polarisations. The film is free-standing and has that mean ε, and the sunlight is AM1.5G. The sphere is far smaller than the wavelength, and a value for a range is a mean over photon energy. The dip is the lowest clear local minimum from 390 to 750 nm, and its place is only rough.", "r²SCAN misplaces the f levels of La, so the transitions from or to them are unreliable.", "The lowest plasmon is taken as the first energy at which ε₁ rises through zero with an ε₂ under 2, or under 5 if that zero is sharp. The strongest peak of energy loss can lie far higher. Over 8 eV ε₁ often grazes zero, so the plasmon can be many eV wide, and another zero could have counted. Its energy hasn't been tested against measurement."], "structure": {"cell": {"a": 4.227, "b": 4.492, "c": 7.317}, "sites": [["La", "1a", 0, 0, 0], ["La", "1c", 0.5, 0, 0.4914], ["Ga", "1b", 0, 0.5, 0.3296], ["Ga", "1b", 0, 0.5, 0.6649], ["Ga", "1d", 0.5, 0.5, 0.8295], ["Si", "1d", 0.5, 0.5, 0.1606]], "relaxed_in": "r²SCAN", "starting_structure": "a calculated one from the Alexandria database"}, "values": {"unscreened_plasma_energy_of_free_electrons_eV": 3.5, "least_unscreened_plasma_energy_over_polarisations_eV": 3.09, "polarisation_of_plasmon_and_onset": "along a", "lowest_plasmon_eV": 13.55, "interband_onset_eV": null, "reflectance_percent": {"450 nm": 43, "550 nm": 44, "633 nm": 54, "650 nm": 56}, "permittivity_at_633_nm": {"ε1": -2.6, "ε2": 17}, "dip_in_reflectance": {"wavelength_nm": 480, "reflectance_percent": 41}, "interband_ε2": {"0.5 eV": 11, "0.75 eV": 6.4, "1 eV": 12, "1.25 eV": 25, "1.5 eV": 34, "2 eV": 16, "3 eV": 17, "5 eV": 8.8}, "plasmonic_quality_−ε1/ε2_at_633_nm": 0.15, "colour_CIELAB": {"L*": 73, "a*": 6, "b*": 3, "C*": 7}, "sunlight_absorbed_by_an_opaque_piece_percent": 49, "daylight_through_a_10_nm_film_percent": 31, "width_of_hyperbolic_range_eV": 0.0, "absorption_of_a_small_sphere_in_water_um2_per_um3": {"400 to 700 nm": 14, "700 to 1350 nm": 3.6}, "mean_interband_ε2_from_800_to_2500_nm": 17}, "ground_state": {"method": "r²SCAN", "program": "dft", "energy_above_hull_meV_per_atom": 0, "magnetic_order": "none"}, "notes_on_the_results": {"notes": ["The free electrons' plasma energy is 3.50 eV (3.8 along a, 3.1 along b and 3.5 along c). The plasmon is given for light polarised along a, where the crystal conducts best. That polarisation's ε₁ first rises through zero at 0.70 eV, but with an ε₂ of 9.4 that is too damped to count as a plasmon. The lowest zero that is sharp, or has little loss, is the plasmon at 13.55 eV.", "Up to 8 eV, the mean ε₂ of the transitions between bands has local peaks of 34 at 1.5 eV and 17 at 3.1 eV. For light polarised along a, the ε₂ of the transitions between bands is already over 1 at 0.3 eV, the lowest energy that is looked at, so no onset is given. A clear window, in which it stays under 1 just above the plasmon, is looked for only where the plasmon lies under 5 eV.", "At 633 nm, depending on the polarisation, it reflects 54% along a, 50% along b and 59% along c, a contrast of 9 points.", "The absorption of a small sphere of it in water has no strong, clear peak between 0.5 and 5 eV, but rises to 57 μm² per μm³ by 5 eV. The sphere's plasmon needs ε₁ near −3.5 and a small ε₂.", "From 4.18 eV to 5.29 eV, ε₁ is negative for one polarisation and positive for another, and that is the widest of several such stretches. But to count as hyperbolic it has to be larger in size than ε₂ in both, and no such range is 0.05 eV wide. Within that stretch it comes nearest at 4.88 eV, where ε is −3.2 + 8.5i along a, 1.7 + 9.1i along b and −2.2 + 8.8i along c."]}, "run_times": {"this_property": ["r²SCAN single point with independent-particle optics (6 atoms, 400 k-points, 64 empty bands): 35 min on 4 vCPUs (AMD EPYC)."]}}